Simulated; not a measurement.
{"formula": "BaSi(AsO4)2", "space_group": "C2/m", "property": "refractive index and optical absorption", "method": {"name": "r²SCAN by independent particles, moved to HSE06's gap, without excitons, local fields, phonons or spin–orbit coupling", "program": "dft", "known_error": "In our tests on 54 crystals with direct gaps over 1.2 eV, it missed the refractive index measured below the gap by 3% on average, while Abbe numbers were about a quarter too high, and absorption near the edge was often only half the measured."}, "notes": ["The remaining notes are on the crystal's structure and ground state.", "The gap in r²SCAN is typically 20 to 30% too narrow, by our tests."], "values": {"refractive_index_at_long_wavelengths": 1.72, "electronic_permittivity": 2.97, "refractive_index_at_589_nm": 1.74, "refractive_index_at_589_nm_by_polarisation": {"at 7° from a": 1.72, "along b": 1.73, "nearly perpendicular to the ab plane": 1.77}, "birefringence_at_long_wavelengths": 0.044, "birefringence_at_589_nm": 0.045, "abbe_number": 60, "onset_of_direct_absorption_at_1_per_μm_eV": 5.94, "onset_above_band_gap_eV": 0.31, "onset_of_direct_absorption_at_10_per_μm_eV": 7.04, "direct_absorption_at_589_nm_per_μm": 0, "efficiency_of_an_ideal_solar_cell_0.5_μm_thick_by_direct_absorption_percent": 0.0}, "structure": {"cell": {"a": 8.02, "b": 5.197, "c": 7.739, "beta": 94.76}, "sites": [["Ba", "2a", 0, 0, 0], ["Si", "2c", 0, 0, 0.5], ["As", "4i", 0.3687, 0, 0.6878], ["O", "4i", 0.2176, 0, 0.5252], ["O", "4i", 0.3178, 0, 0.8915], ["O", "8j", -0.0062, 0.2377, 0.668]], "relaxed_in": "r²SCAN", "starting_structure": "a calculated one from the Open Quantum Materials Database"}, "ground_state": {"method": "r²SCAN", "program": "dft", "energy_above_hull_meV_per_atom": 42, "magnetic_order": "none"}, "notes_on_the_results": {"notes": ["Every transition is moved up by 1.25 eV, which makes the least direct gap 5.76 eV, as in HSE06. The band gap in HSE06 is 5.63 eV, and without phonons nothing is absorbed between the two.", "The transition across r²SCAN's least direct gap, at Γ, is weak: its Kane energy 2|p|²/m is 0.95 eV, as a mean over polarisations. The first transition at that point whose mean Kane energy is 1 eV or more lies 0.64 eV higher.", "Some polarisation reaches 1 per μm at 5.77 eV, and at 6.77 eV all of them do, a spread of 1.00 eV. The first polarisation lies along b and the last at 5° from c, 90° apart.", "Up to 13 eV, the mean ε₂, smoothed by 0.1 eV, has peaks of 2.7 at 8.2 eV and 3.4 at 11.8 eV.", "The onsets share the error of HSE06's gap. In our tests on crystals other than halides to which it gave 4 to 6 eV, HSE06 missed 14 measured band gaps by 0.4 eV on average, nearly always too narrow, and 28 edges of absorption by as much, either way."]}, "run_times": {"this_property": ["HSE06 single point with band energies (12 atoms, 36 k-points, bands at 3 k-points): 11 s on 16 vCPUs (AMD EPYC).", "r²SCAN single point with independent-particle optics (12 atoms, 108 k-points, 87 bands, k·p interpolation between the k-points): 31 s on 4 vCPUs (AMD EPYC).", "r²SCAN single point with independent-particle optics (12 atoms, 108 k-points, 1 k-point for the optics, 28 empty bands): 13 s on 4 vCPUs (AMD EPYC).", "Together these used 5.9 vCPU-minutes."]}}